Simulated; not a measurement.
{"formula": "Mn7(PO4)6", "space_group": "P-1", "property": "band gap and magnetic moments under pressure", "method": {"name": "r²SCAN+U (U = 1.7 eV on Mn), from cells of slightly less and more volume with the shape and atoms relaxed, at 0 K", "program": "dft", "known_error": "In our tests of r²SCAN on nine mostly stiff crystals without moments, the gap's dE/d ln V was on average 1.0 eV from the measured one and its dE/dP 7 meV per GPa, though a soft crystal's error per GPa can be many times that, and those tests say nothing of a magnet's slopes."}, "notes": ["The remaining notes are on the crystal's structure and ground state.", "In our tests on oxides of divalent Mn or Ni, the gap in r²SCAN with a U was mostly too narrow, by up to 1.8 eV.", "r²SCAN+U can choose the wrong magnetic order, or give one to a crystal that really has none."], "caution": "Some of these results are doubtful; see the notes after them.", "structure": {"cell": {"a": 6.337, "b": 8.335, "c": 9.147, "alpha": 100.45, "beta": 108.38, "gamma": 103.17}, "sites": [["Mn", "1a", 0, 0, 0], ["Mn", "2i", 0.0631, 0.7544, 0.5441], ["Mn", "2i", 0.269, 0.8007, 0.2547], ["Mn", "2i", 0.3659, 0.4457, 0.1069], ["P", "2i", 0.1092, 0.6115, 0.8518], ["P", "2i", 0.2376, 0.1642, 0.7733], ["P", "2i", 0.392, 0.2248, 0.3654], ["O", "2i", 0.0186, 0.2041, 0.6654], ["O", "2i", 0.1019, 0.6113, 0.6836], ["O", "2i", 0.1156, 0.5217, 0.1606], ["O", "2i", 0.1454, 0.7821, 0.9625], ["O", "2i", 0.2279, 0.2009, 0.9434], ["O", "2i", 0.2246, 0.9808, 0.7142], ["O", "2i", 0.2413, 0.2571, 0.4621], ["O", "2i", 0.2731, 0.0511, 0.2376], ["O", "2i", 0.3123, 0.5347, 0.9222], ["O", "2i", 0.3678, 0.7711, 0.5135], ["O", "2i", 0.4414, 0.3689, 0.2866], ["O", "2i", 0.461, 0.2842, 0.7747]], "relaxed_in": "r²SCAN+U (U = 1.7 eV on Mn)", "starting_structure": "a calculated one from the Alexandria database"}, "values": {"gap_slope_with_pressure_meV_per_GPa": null, "gap_slope_with_log_volume_eV": null, "least_direct_gap_slope_with_log_volume_eV": null, "log_moment_slope_with_log_volume": null, "hydrostatic_bulk_modulus_GPa": null}, "ground_state": {"method": "r²SCAN+U", "program": "dft", "energy_above_hull_meV_per_atom": 5, "band_gap_eV": 0.53, "magnetic_order": "ferrimagnetic", "kind_of_order_is_decided_in_this_method": false}, "notes_on_the_results": {"notes": ["Under pressure the structure rearranges, with atoms moving by up to 0.16 Å, so the numbers that follow may be far off, and don't count as results. With 2% less and more volume (steps of 0.02 in ln V), and the shape and atoms relaxed, in the same magnetic order, the pressure changes by +1.23 and −1.04 GPa, which is a bulk modulus of 56.7 GPa. Each 1% of volume changes a by 0.01%, b by 0.60% and c by 0.09%, and the angles too. The r²SCAN+U gap changes by −31 meV when squeezed and by +20 meV when stretched. Those make no single slope. The squeezed side alone gives a dE/d ln V of 1.56 eV and the stretched side 1.00, and neither counts as a result. The least direct gap changes by −39 meV when squeezed and by +27 meV when stretched. Those make no single slope. The squeezed side alone gives a dE/d ln V of 1.95 eV and the stretched side 1.35, and neither counts as a result. The integral of the spin density's size, which is 0.85 μB per atom, changes by −0.12% when squeezed and by +0.11% when stretched, so d ln m/d ln V is 0.06. The net moment doesn't change.", "The remaining notes are on the crystal's structure and ground state.", "The magnetic order is undecided, since the lowest states are too close to rank with confidence.", "The gap depends on the order: in r²SCAN+U and on the same k-points, another state, with opposed spins and no net moment, has a gap that is 0.31 eV wider."]}, "run_times": {"this_property": ["r²SCAN+U relaxation in a fixed cell, 11 runs (37 atoms, 96 k-points, spin-polarised): from 1.9 min (2 steps) to 10 min (8 steps) on 16 vCPUs (Intel Xeon), summing to 59 min.", "r²SCAN+U single point with band energies, 3 runs (37 atoms, 96 k-points, bands at 80 k-points, spin-polarised): 1.7 to 2.0 min each on 16 vCPUs (Intel Xeon), summing to 5.4 min.", "Together these used 17 vCPU-hours."]}}